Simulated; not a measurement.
{"formula": "SrOsTeO6", "space_group": "P312", "property": "effective masses", "method": {"name": "r²SCAN without spin–orbit coupling or phonons, as the bare bands' conductivity masses, averaged over each edge's carriers at 300 K", "program": "The DFT code and BoltzTraP2 26.3.1"}, "notes": ["A carrier's mass is the harmonic mean over directions.", "The distance to the next band is the least at one k-point, among the states within 0.1 eV of the edge.", "Spin–orbit coupling on its heavy atoms can change the masses markedly.", "The moments are held in their order, which a real crystal may have lost at 300 K. Another order, even of nearly the same energy, can halve or double a heavy mass.", "Values are capped at 50 mₑ. A heavier mass is only rough, and the interpolation's noise can make it far too light.", "The remaining notes are on the crystal's structure and ground state.", "The ground state's two gaps alone don't show whether spin–orbit coupling has inverted the bands.", "With spin–orbit coupling a gap in r²SCAN is usually too narrow, unless the bands are inverted, so it needn't be nearer the real one than the gap without.", "The magnetic orders were compared without spin–orbit coupling, which is strong on Os, and can change which is lowest.", "r²SCAN can choose the wrong magnetic order, or give one to a crystal that really has none."], "caution": "Some of these results are doubtful; see the notes after them.", "values": {"electron_mass_mₑ": 5.3, "electron_masses_by_direction_mₑ": {"in the ab plane": 3.5, "along c": "over 50"}, "electron_density_of_states_mass_mₑ": 16, "effective_density_of_conduction_states_at_300_K_per_cm3": 1.5e+21, "distance_to_the_next_conduction_band_of_its_spin_eV": 0.09, "hole_mass_mₑ": 2.0, "hole_masses_by_direction_mₑ": {"in the ab plane": 1.4, "along c": "over 50"}, "hole_density_of_states_mass_mₑ": 4.4, "effective_density_of_valence_states_at_300_K_per_cm3": 2.3e+20, "distance_to_the_next_valence_band_of_its_spin_eV": 0.62}, "structure": {"cell": {"a": 5.301, "c": 5.33}, "sites": [["Sr", "1a", 0, 0, 0], ["Os", "1d", "1/3", "2/3", 0.5], ["Te", "1f", "2/3", "1/3", 0.5], ["O", "6l", 0.0026, 0.3722, 0.7012]], "relaxed_in": "r²SCAN", "starting_structure": "a calculated one from the Alexandria database"}, "ground_state": {"method": "r²SCAN", "program": "dft", "energy_above_hull_meV_per_atom": 24, "magnetic_order": "antiferromagnetic"}, "notes_on_the_results": {"notes": ["Electrons: 3.51 mₑ in the ab plane and 7500 along c, with a harmonic mean of 5.26. Their density-of-states mass, with all bands and valleys, is 15.5 mₑ. At the edge's own wavevector, the next band of its spin lies 0.29 eV higher. Among the states within 0.1 eV of the edge, that vertical distance falls to about 0.09 eV.", "Holes: 1.36 mₑ in the ab plane and 540 along c, with a harmonic mean of 2.04. Their density-of-states mass, with all bands and valleys, is 4.41 mₑ. At the edge's own wavevector, the next band of its spin lies 0.81 eV lower. Among the states within 0.1 eV of the edge, that vertical distance falls to about 0.62 eV.", "HSE06 puts a band edge in another valley, so the masses may differ from these.", "The real crystal may be a metal, without these band edges.", "The magnetic cell is twice as large as the crystal's primitive cell. That folds the bands, so the next band can be the same one, brought from another wavevector.", "The remaining notes are on the crystal's structure and ground state.", "Without a U, the gap in r²SCAN of a compound with moments on an open d shell can be several times too narrow.", "By the formula's charges, its Os has four 5d electrons, and in an octahedron spin–orbit coupling usually leaves such an ion with no moment (J = 0). So the real crystal may well have no moments on Os, and no order of them. In our tests K₂OsBr₆ and Ba₂YIrO₆ kept their moments even with the coupling, though both are really non-magnetic (Warzanowski et al., doi:10.1103/PhysRevB.108.125120, 2023; and Hammerath et al., arXiv:1707.06027, 2017)."], "on_the_method": {"known_error": "We have no test on magnets or on bands as narrow as its electrons', whose masses depend strongly on the functional, and whose real carriers often hop as small polarons."}}, "run_times": {"this_property": ["r²SCAN single point with band energies, 6 runs (18 atoms, 192 k-points, spin-polarised): from 11 s (bands at 2 k-points) to 2.5 min (bands at 320 k-points) on 16 vCPUs, summing to 6.0 min.", "BoltzTraP2, band interpolation and Boltzmann transport (18 atoms, 6 bands, 375 irreducible k-points): 7 s on 4 vCPUs (AMD EPYC).", "Together these used 96 vCPU-minutes."]}}